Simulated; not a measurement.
{"formula": "CuAs2O4", "space_group": "P4_2/mbc", "property": "the optical frequencies, with the atoms that move in each", "method": {"name": "lattice dynamics at Γ, starting from the crystal as relaxed in optB86b-vdW", "program": "VASP 6.6.1", "run_in": "optB86b-vdW", "as_run": ["VASP calculated the vibrations at Γ from displacements in optB86b-vdW, for the relaxed crystal, in its magnetic order."], "in_general": "The harmonic frequencies at the zone centre of the primitive cell are calculated in the ground state's own method and magnetic order, for a metal or an insulator. They leave out the longitudinal shift, anharmonicity and the rest of the zone, so they can't show that a crystal is stable. Against 15 or more crystals' measurements, r²SCAN's and HSE06's highest frequency was typically 2 or 3% off, more if soft. Our DFT code gives the force constants, or VASP the forces on displaced atoms, from which our own scripts take them. The scripts impose the crystal's symmetry and the acoustic sum rule, and find the modes."}, "notes": ["VASP calculated the vibrations at Γ from displacements in optB86b-vdW, for the relaxed crystal, in its magnetic order."], "caution": "Some of these results are doubtful; see the notes after them.", "structure": {"cell": {"a": 8.652, "c": 5.588}, "sites": [["Cu", "4d", 0, 0.5, 0.25], ["As", "8h", 0.1586, 0.2017, 0], ["O", "8g", 0.202, 0.702, 0.25], ["O", "8h", 0.1268, 0.4061, 0]], "relaxed_in": "optB86b-vdW", "starting_structure": "a measured one from the Crystallography Open Database"}, "values": {"lowest_optical_vibration_at_Γ_in_cm⁻¹": 6, "highest_vibration_at_Γ_without_the_longitudinal_shift_in_cm⁻¹": 734}, "notes_on_the_results": {"notes": ["Optical vibrations at Γ in cm⁻¹, each with the element that has the largest share of its kinetic energy: 6 (73% O), 27 (71% As), 38 (×2, 57% As), 62 (×2, 51% As), 63 (72% As), 63 (67% As), 71 (63% O), 83 (×2, 44% As), 101 (×2, 54% Cu), 105 (×2, 61% O), 108 (71% As), 125 (75% As), 129 (×2, 52% O), 130 (75% As), 132 (72% As), 152 (47% O), 158 (51% O), 164 (×2, 62% As), 176 (×2, 63% Cu), 180 (55% As), 194 (65% As), 207 (57% O), 220 (57% O), 233 (×2, 45% O), 234 (72% As), 247 (81% As), 250 (×2, 53% O), 256 (×2, 57% As), 283 (58% O), 303 (51% O), 357 (×2, 83% O), 359 (59% O), 374 (×2, 98% O), 383 (65% O), 393 (×2, 46% O), 404 (48% O), 405 (73% O), 418 (55% O), 423 (×2, 76% O), 437 (82% O), 445 (86% O), 448 (85% O), 448 (×2, 86% O), 467 (81% O), 476 (×2, 78% O), 483 (78% O), 484 (77% O), 503 (82% O), 522 (99% O), 533 (×2, 93% O), 539 (100% O), 549 (×2, 89% O), 576 (90% O), 596 (92% O), 653 (×2, 89% O), 704 (×2, 90% O), 705 (91% O), 706 (90% O), 719 (89% O), 734 (90% O). In a polar crystal these are the transverse frequencies.", "The lowest frequency is too near zero to tell whether the crystal would distort, since for such a vibration a real one under 20 cm⁻¹ can't be told from an imaginary one.", "Each element's frequency in cm⁻¹, if one of its atoms moved in every primitive cell, all in step, with the other atoms held, as a root mean square over sites and directions: Cu 237, As 264 and O 445. The root mean square of all the frequencies at Γ, with the three acoustic ones as zero, is 375 cm⁻¹."], "on_the_method": {"caveats": ["The lowest frequency is too near zero to tell whether the crystal would distort, since for such a vibration a real one under 20 cm⁻¹ can't be told from an imaginary one."]}}, "run_times": {"this_calculation": ["VASP, optB86b-vdW forces in one displaced cell for Γ phonons, 16 runs (28 atoms, 54 k-points, spin-polarised): 11 to 26 min each on 16 vCPUs, summing to 5.0 h."]}}